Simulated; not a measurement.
{"formula": "MgSnN2", "space_group": "Pna2_1", "property": "point defect", "of": {"defect": "Al on Mg's site"}, "method": {"name": "r²SCAN supercell at one k-point, searched from several starting structures in PBEsol, corrected for its size, and set against HSE06's band edges", "program": "VASP 6.6.1, with our DFT code for the band edges and the permittivity, and pydefect 0.10.1 for the correction", "known_error": "Twenty donors' levels were 0.15 eV from measured ones on average, but the seven deeper than 0.1 eV were 0.4 off and the worst 1.4; formation energies were 0.5 eV off for Schottky and Frenkel pairs, nearly all in halides, and a like calculation of neutral oxygen vacancies was 0.8 eV off."}, "notes": ["Charges from +1 to −1 were calculated, in a supercell of 64 atoms whose images lie 10.6 Å apart. There, at one mean-value k-point, away from Γ, VASP relaxed ten defect structures with PBEsol, and then, with r²SCAN, the best at each charge that the defect held. A relaxation stops, often at its first step in the second functional, once it is predicted to gain under 4 meV more in the first or 8 meV in the second, and that gain is counted. One that runs out of steps may have up to 50 meV left. The size correction (after Kumagai and Oba) uses a static permittivity of 8.8 to 10.4 by axis.", "Only the nearest neighbours are listed, so longer bonds may be left out.", "The remaining notes are on the crystal's structure and ground state.", "The gap in r²SCAN is typically 20 to 30% too narrow, by our tests."], "caution": "Some of these results are doubtful; see the notes after them.", "values": {"host_band_gap_eV": 2.27, "stable_charges": [1, 0], "transition_levels": [{"charges": "+1/0", "above_valence_band_eV": 2.24, "below_conduction_band_eV": 0.03, "kind": "shallow donor"}], "formation_energy_with_fermi_level_at_valence_band_top_eV": {"+1": -1.24, "0": 1.01}, "formation_energy_with_fermi_level_in_mid_gap_eV": -0.1, "growth_for_these_energies": {"chemical_potentials_from_elements_at_0_K_eV": {"Al": -2.91, "Mg": -1.3}, "in_equilibrium_with": ["elemental Sn", "solid Mg₃N₂ from the Materials Project", "solid AlN from the Materials Project"]}}, "structure": {"cell": {"a": 5.913, "b": 6.878, "c": 5.477}, "sites": [["Mg", "4a", 0.0831, 0.1246, 0], ["Sn", "4a", 0.0834, 0.6257, 0.0029], ["N", "4a", 0.0788, 0.6221, 0.382], ["N", "4a", 0.0852, 0.1276, 0.3843]], "relaxed_in": "r²SCAN", "starting_structure": "a calculated one from the Materials Project"}, "ground_state": {"method": "r²SCAN", "program": "our DFT code", "energy_above_hull_meV_per_atom": 0, "magnetic_order": "none"}, "notes_on_the_results": {"notes": ["Aligned by the mean electrostatic potential, HSE06's valence-band top lies 0.54 eV below r²SCAN's, and its conduction-band bottom 0.13 eV above r²SCAN's, whose gap is 1.59 eV with the supercell's settings. These values leave out spin–orbit coupling, which hardly changes the ground state's gap. Unless it is said below, a deep level stays put while those edges move, so its depth changes by that edge's shift.", "The level (+1/0) is shallow: no deeper state of its electron was found by a search that began in PBEsol, and a hydrogen-like model with a calculated band mass of 0.19 free-electron masses binds it by roughly 0.029 eV.", "At a charge of +1, it has 4 N at 1.94 Å, where Mg had 4 N at 2.10 Å.", "By these energies the crystal can't form from N₂ at 1000 K and 1 bar (−1.03 eV for N), so the growth that needs the least of that gas is taken, whether or not it is the best.", "At a charge of −1 the extra electrons spread widely from each of the search's usual starting structures that settled in PBEsol, whose conduction band lies too low. So four distorted starting structures were relaxed again at a k-point where that band lies 0.84 eV higher. None gave a settled structure with those electrons localised in the gap. A DX centre isn't ruled out.", "With the Fermi level less than 1.24 eV above the valence-band top its energy is below zero, so it would form until it had pushed the Fermi level back."]}, "run_times": {"this_property": ["Our DFT code, r²SCAN single point (16 atoms, 48 k-points): 25 s on 4 vCPUs (AMD EPYC 7R43).", "Our DFT code, HSE06 single point (16 atoms, 54 k-points): 64 s on 16 vCPUs (Intel Xeon).", "Our DFT code, r²SCAN single point with band energies (16 atoms, 108 k-points, bands at 4 k-points): 27 s on 4 vCPUs (Intel Xeon Platinum 8488C).", "Our DFT code, r²SCAN DFPT Γ-point phonons, permittivity and Born charges with their ground state (16 atoms, 72 k-points, 294-point k-mesh for the density and further k-points of its own for the field's response): 64 s on 16 vCPUs (AMD EPYC).", "pydefect, finite-size charge corrections, 9 runs: 1 to 2 s each on 4 vCPUs (AMD EPYC), summing to 16 s.", "Its runs, timed or not, include those on the perfect crystal, and any on an element, but not those behind its hull of competing phases."]}}